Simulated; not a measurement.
{"formula": "RbNb(AsO4)2", "space_group": "C2/m", "property": "spin–orbit splittings at the band edges", "method": {"name": "r²SCAN with spin–orbit coupling", "program": "dft", "known_error": "In our tests on 11 semiconductors with no atom heavier than tellurium, r²SCAN's split-off energies were typically 5% under the measured ones (in Carrier and Wei, arXiv:cond-mat/0403409), while its gaps are usually too narrow, and its spin splittings have had only one test against measurement (Sakano et al., arXiv:1205.3005)."}, "notes": ["The bands, and so the gap, were made self-consistent with spin–orbit coupling, with no atom moved.", "The crystal has an inversion, which with time reversal keeps every level twofold, so no band's spins are split.", "Coordinates of k are in the reciprocal axes of the conventional cell.", "The remaining notes are on the crystal's structure and ground state.", "In a wide-gap oxide of Ti, V, Nb, Ta, Mo or W, the gap in r²SCAN is typically 0 to 15% below the measured edge of absorption, by our tests."], "values": {"r²SCAN_gap_without_the_coupling_eV": 3.0, "r²SCAN_gap_with_the_coupling_eV": 3.0, "valence_top_at": "zone-boundary point k = (1, 0, 0)", "conduction_bottom_at": "zone-boundary point k = (1, 0, −0.5)", "valence_spin_splitting_meV": 0, "valence_spin_splitting_coefficient_α_eV_Å": 0, "conduction_spin_splitting_meV": 0, "conduction_spin_splitting_coefficient_α_eV_Å": 0}, "structure": {"cell": {"a": 8.728, "b": 5.478, "c": 8.469, "beta": 94.24}, "sites": [["Rb", "2a", 0, 0, 0], ["Nb", "2c", 0, 0, 0.5], ["As", "4i", 0.3652, 0, 0.7042], ["O", "4i", 0.2198, 0, 0.5576], ["O", "4i", 0.3139, 0, 0.8847], ["O", "8j", 0.0252, 0.2525, 0.3362]], "relaxed_in": "r²SCAN", "starting_structure": "a calculated one, made by putting other elements into a structure from the Materials Project or the Crystallography Open Database and relaxing it with the learned potential PET-OMat"}, "ground_state": {"method": "r²SCAN", "program": "dft", "energy_above_hull_meV_per_atom": 0, "magnetic_order": "none"}, "notes_on_the_results": {"notes": ["Without the coupling, neither edge is a threefold level that lies clear of the other bands, so no split-off energy is given."]}, "run_times": {"this_property": ["r²SCAN+SOC single point with band energies (12 atoms, 50 k-points, with a search for the band edges over many further k-points): 7 s on 16 vCPUs (AMD EPYC)."]}}